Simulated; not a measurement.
{"formula": "Co5Ga6", "space_group": "Immm", "property": "magnetocrystalline anisotropy and orbital moments", "method": {"name": "r²SCAN with spin–orbit coupling, in the projected form, by second variation, summed by tetrahedra, without the spins' canting", "program": "dft", "known_error": "On 20 ferromagnetic metals in our tests, given their measured structures and orders, it had the measured easy direction for 16 and the anisotropy constant within a factor of two for 10, but another order can reverse its sign. r²SCAN has no unique form for spins that can tilt. On 60 random magnets with small cells, in the DFT code but with smearing, older PAW data and coarser k-meshes, the spin–orbit part in its multicollinear form, which we trust less, differed from the projected form's by a median of 21%, and had the other sign for 6."}, "notes": ["The anisotropy is for 0 K, and includes the dipolar energy. We haven't tested the orbital moments against measurements.", "The remaining notes are on the crystal's structure and ground state.", "r²SCAN puts the magnetic metals Cr, Fe and Co too low in energy beside many of their compounds, so one that has been made can seem unstable, most of all where that element is among its competing phases.", "r²SCAN can give a metal moments that are too large, or that the real one lacks, and can choose the wrong order."], "caution": "The crystal's structure or ground state is in some doubt; see the notes after the results.", "values": {"anisotropy_constant_MJ_per_m3": 0.52, "anisotropy_energy_meV_per_magnetic_atom": 0.089, "easy_axis": "[301]", "hard_axis": "[1 0 −0.34]", "direction_is_clear_of_the_k_point_error": true, "orbital_moments_μB": {"spins along [301]": {"Co1": 0.034, "Co2": 0.043, "Co3": 0.033}, "spins along b": {"Co1": 0.04, "Co2": 0.039, "Co3": 0.027}}}, "structure": {"cell": {"a": 4.039, "b": 5.594, "c": 12.073}, "sites": [["Co", "2a", 0, 0, 0], ["Co", "4i", 0, 0, 0.3277], ["Co", "4j", 0.5, 0, 0.1626], ["Ga", "4h", 0, 0.2353, 0.5], ["Ga", "8l", 0, 0.2575, 0.1622]], "relaxed_in": "r²SCAN", "starting_structure": "a calculated one from the Alexandria database"}, "ground_state": {"method": "r²SCAN", "program": "dft", "energy_above_hull_meV_per_atom": 11, "magnetic_order": "antiferromagnetic"}, "notes_on_the_results": {"notes": ["In the calculated order, spins are opposed in all of the Co2–Co3 pairs at 2.80 Å and in half of the Co1–Co3 pairs at 2.82 Å. An element's sites are numbered as they come in the structure. The real crystal's pattern can be another.", "Spin–orbit coupling is added to the collinear state by second variation. In r²SCAN the spin moments within atomic spheres are Co1 ±0.77, Co2 ±0.84, Co3 ±0.55 μB.", "The easiest direction is [301]. Spins along b cost 0.089 meV per magnetic atom more, and along [1 0 −0.34], the hardest, 0.092. The barrier between the first two is K = 0.52 MJ/m³, to within about 0.01 from the k-points and how they are summed. The order has less symmetry than the crystal, and this is for the domain whose spins are reversed by the shortest step along [1 1 −1] and kept by that along [111].", "In meV per magnetic atom, the energy along b less that along [301] is made of +0.089 from spin–orbit coupling in second variation with smearing, −0.003 from removing the smearing and +0.002 from the dipolar fields between the atoms (without a sample's shape). Half the change in each element's spin–orbit energy is Co +0.083, Ga +0.005. That splits what two elements cause together equally between them, and would add up to the first part if second order were exact.", "Orbital moments are means over a site's atoms, projected on orthogonalised (Löwdin) atomic orbitals, in second variation, and positive where parallel to the atom's spin.", "The dipolar part is summed over the spin density of the run without spin–orbit coupling. It leaves out each atom's field on itself, taking an atom to be all the points that lie nearest to it.", "In its projected form, r²SCAN sees the spin density only along the direction that is being tested, so a tilt of the spins away from that direction has no exchange field. Symmetry lets the spins cant when they lie along some of these directions. The projected form leaves out the energy of that canting, which can exceed the whole anisotropy, and reverse its sign.", "The finest k-mesh has 1,568 points. The directions' energies are summed on it by tetrahedra, which have no smearing but converge more slowly with the k-mesh. The density, the spin and orbital moments and the elements' shares have a Gaussian smearing of 0.1 eV. The PAW data and the cutoff, of 561 eV, are the defaults of the DFT code.", "The remaining notes are on the crystal's structure and ground state.", "In its magnetic order, a distortion strains the crystal by up to 0.5% and shifts atoms by up to 0.01 Å, which is averaged out in the structure that is given."]}, "run_times": {"this_property": ["r²SCAN single point (22 atoms, 196 k-points, spin-polarised): 32 s on 16 vCPUs (Intel Xeon).", "NumPy and SciPy, dipolar sum over the spin density: 8 s on 16 vCPUs (Intel Xeon).", "r²SCAN single point with force-theorem magnetic anisotropy, continued from the converged state (22 atoms, 196 k-points, 1,568-point k-mesh for the non-self-consistent bands, spin-polarised): 11 min on 16 vCPUs (Intel Xeon).", "Together these used 3.2 vCPU-hours."]}}